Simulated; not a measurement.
{"material": "I-4 Ti₃Ge(101) on R-3c InF₃(01-12)", "family": "metals on semiconductors and insulators", "design": {"substrate": "InF3", "film": "Ti3Ge", "fit": 1}, "method": "One abrupt interface between two stoichiometric slabs in vacuum, at 0 K, with the film strained to the substrate. Indices are on the axes of each space group's standard setting. Each crystal was relaxed beforehand in r²SCAN+rVV10 in VASP. The learned potential PET-MAD ranked its faces and endings, and with D3 chose the arrangement, and but for magnetic metals and some other magnets set the film's thinning and inner displacements and each slab's far face, which DFT holds as they are. r²SCAN+rVV10 in our DFT code (PAW, 480 eV, dipole correction) relaxed up to 6 Å on each side of the interface, and the same atoms of each slab alone, for up to three pairs of endings. The values are those of the pair with the highest work of separation less the cost of its two cuts, which is the potential's less what the bare slabs gain in DFT. Band edges are those of the unstrained bulk crystals in HSE06, plus any spin–orbit shift from r²SCAN in VASP, lined up by the atoms' potentials in each slab's middle, and followed to the interface along any field there.", "check_against_measurements": {"summary": "The barriers were compared with published measurements on 249 pairs, whatever face was measured and with a pair's two barriers related by its measured gap, and were 0.45 eV off for electrons and 0.53 for holes (root mean square), with the largest misses on wide gaps. Their differences between two substrates under one metal beat predicting none, though for electrons only narrowly without the gaps of over 5 eV, but those between two metals on one substrate didn't: they were 0.44 eV off against 0.38, though 70% of those measured at 0.2 eV or more had the right sign. The works were compared with those of 62 pairs, mostly from liquid drops on ceramics or glass and then raised by 28% (the median by which the solid metals' calculated surface energies exceed their liquids' measured surface tensions), and were 0.76 J/m² too high on average, most of all on nitrides, SiC and diamond, and their differences were worse than predicting none (1.04 against 0.54 J/m²). The dipole is unchecked. Where two metals' barriers were calculated to differ by 0.65 eV or more, the measured difference was typically a third of that, so a ranking of metals is the calculation's, and may not hold in real contacts. The 25 electron barriers that were calculated at 0.6 eV or less, with 1.5 eV or more for holes, were 0.5 eV too low on average. About a fifth of the library was added after this comparison: most of its magnets, ordered alloys and semimetals, every crystal of over 24 atoms, and those with Pr, Nd or a noble gas. Eleven electron barriers with those metals, seven of them Cr's, were then 0.77 eV off, or 0.43 without Cr on BN, which was 2.2 eV too low. Three more were stopped unfinished.", "properties": {"electron barrier": {"bar": "missed, with an error in a change of substrate of 0.63 eV, against a bar of 0.40 and 1.31 for predicting no change", "least_change_taken_as_resolved": "0.65 eV"}, "hole barrier": {"bar": "missed, with an error in a change of substrate of 0.80 eV, against a bar of 0.40 and 1.71 for predicting no change", "least_change_taken_as_resolved": "0.8 eV"}}, "failed": {"a barrier's change between two metals on one substrate": "an error of 0.44 eV, against a bar of 0.40 and 0.38 for predicting no change", "work of separation": "an error in a change of 1.04 J/m², against a bar of 0.45 and 0.54 for predicting no change"}}, "known_limit": "Against measurements of liquid metals on crystals with a gap, this method's works of separation did worse than predicting no change. They are those of ideal, clean faces, and can be many times the measured ones, above all on diamond, SiC and nitrides. Our DFT code often warns that a k-mesh, which is shifted off Γ, lacks the crystal's symmetry. For 107 bulk crystals with that warning, the HSE06 gaps were within 0.1 eV of VASP's. Its effect on the slabs is untested.", "warnings": ["Nothing tests how far the two crystals would react in time, or whether this interface could be grown. Other faces, endings or oxygen contents can give very different values."], "caution": "Some of these results are doubtful; see the notes after them.", "substrate": {"formula": "InF3", "space_group": "R-3c", "lattice_lengths_A": [5.083, 5.083, 14.821], "face": "(01-12)", "cells_in_the_ending": 1, "outer_planes_before_relaxing": "F, F₂ at 1.3 Å, In₂ at 1.9 Å, F₂ at 2.5 Å (the cut goes through a plane of F₂, and leaves it partly filled, with F)", "on_the_relaxed_bare_face": "each element's outermost atom lies at a depth of 0.0 Å for F and 1.6 Å for In", "hse06_gap_eV": 6.44, "r2scan_rvv10_gap_without_spin_orbit_coupling_eV": 5.04, "spin_orbit_coupling_included": true, "bare_ionisation_energy_eV": 11.62, "bare_electron_affinity_eV": 5.18}, "film": {"formula": "Ti3Ge", "space_group": "I-4", "lattice_lengths_A": [10.184, 10.184, 5.129], "face": "(101)", "cells_in_the_ending": 1, "outer_planes_before_relaxing": "Ti₂, TiGe at 0.8 Å, Ti₂Ge at 1.3 Å, Ti at 1.8 Å", "on_the_relaxed_bare_face": "each element's outermost atom lies at a depth of 0.0 Å for Ti and 0.3 Å for Ge", "note": "The lattice lengths are the unstrained crystal's, and the bare levels the strained film's.", "bare_work_function_eV": 3.74}, "fit": "1 cell of Ti₃Ge(101) on 2 of InF₃(01-12), with [1-1-1] along [20-2-1], in 58.4 Å² and 128 atoms; the film is strained by +0.8% and −0.2% in the plane and −0.1% along its normal", "values": {"electron_barrier_eV": 0.29, "hole_barrier_eV": 6.14, "work_of_separation_J_per_m2": 3.7, "shortest_distance_across_A": 1.89, "interface_dipole_eV": -1.74}, "standard_errors": {"electron_barrier_eV": 0.2, "hole_barrier_eV": 0.2, "interface_dipole_eV": 0.2}, "definitions": {"electron_barrier_eV": "The substrate's conduction edge less the Fermi level.", "hole_barrier_eV": "The Fermi level less the substrate's valence edge.", "work_of_separation_J_per_m2": "The energy to part the interface into two relaxed slabs, with the film still strained.", "shortest_distance_across_A": "The shortest distance between an atom of the substrate and one of the film.", "interface_dipole_eV": "How far joining raises the film's levels against the substrate's, from where a common vacuum level puts them.", "standard_errors": "Rough allowances for tied endings, a field in a slab, charge in r²SCAN's bands or a semimetal's gap on the k-mesh. They aren't statistical, and leave out the method's own error."}, "search": ["the learned potential PET-MAD, with D3's dispersion, relaxed 96 placings of 3 pairs of endings, and has a work of separation of 3.41 J/m² for this one", "InF₃ ends, before relaxing and in one cell of its face, in F, F₂ at 1.3 Å, In₂ at 1.9 Å, F₂ at 2.5 Å (the cut goes through a plane of F₂, and leaves it partly filled, with F)", "Ti₃Ge ends, before relaxing and in one cell of its face, in Ti₂, TiGe at 0.8 Å, Ti₂Ge at 1.3 Å, Ti at 1.8 Å"], "other_endings": ["in the same DFT with Ti₃Ge ending in Ge, Ti₂ at 0.7 Å, Ti₃ at 1.2 Å, TiGe at 1.8 Å, which ranks 1.34 J/m² behind: electron barrier 0.04 eV, hole barrier 6.40 eV, dipole −1.17 eV and work of separation 2.39 J/m², with a bare work function of 4.06 eV for Ti₃Ge and Ti–F nearest across (its joined cell's furthest atom, of F, moved 1.23 Å; less sure, for charge in r²SCAN's own bands, a rearranged joined cell, a rearranged bare slab and the start of a reaction or of mixing)"], "bonding": "shortest distance across 1.89 Å (Ti–F, the film's atom first); contacts within 1.17 times their covalent radii and 0.7 Å of both atoms' shortest: Ti–F 27.4 per nm² at 1.89–2.32 Å", "structure": {"cell_A": [[5.083, 5.746, 0.0], [-5.083, 5.746, 0.0], [0.0, 0.0, 46.08]], "symbols": "F F F In In F F F F F F In In F F F F F F In In F F F F F F In In F F F F F F In In F F F F F F In In F F F F F F In In F F F F F F In In F F F F F F In In F F F F F F In In F F F Ge Ti Ti Ti Ti Ti Ti Ge Ti Ti Ti Ge Ge Ti Ti Ti Ge Ti Ti Ti Ti Ti Ti Ge Ti Ti Ti Ge Ge Ti Ti Ti Ge Ti Ti Ti Ti Ti Ti Ge Ti Ti Ti Ge Ge Ti Ti Ti", "substrate_atoms": 80, "positions_from_the_learned_potential_A": [[1.65, 5.46, 6.84], [-0.82, 6.42, 8.1], [-1.53, 9.26, 8.01], [2.54, 5.3, 8.57], [-0.03, 2.41, 8.81], [0.92, 4.13, 9.29], [-3.38, 7.16, 9.22], [-0.89, 7.89, 10.66], [3.25, 5.04, 10.53], [1.65, 2.97, 11.9], [-4.21, 5.84, 11.89], [0.0, 1.88, 12.5], [2.54, 4.75, 12.5], [-1.67, 6.54, 13.1], [-0.87, 9.41, 13.1], [1.74, 4.44, 14.39], [0.81, 1.56, 14.39], [4.21, 5.2, 15.68], [-1.67, 8.08, 15.68], [2.54, 4.12, 16.28], [0.0, 1.25, 16.28], [0.87, 3.04, 16.88], [-3.41, 5.92, 16.88], [-0.81, 6.68, 18.17], [3.35, 3.81, 18.17], [-3.41, 7.45, 19.47], [0.87, 4.58, 19.47], [-0.02, 0.64, 20.02], [2.54, 3.5, 19.99], [3.51, 5.18, 20.75], [-1.06, 7.93, 20.85], [1.92, 3.03, 21.93], [-4.18, 6.2, 21.9], [-0.58, 7.49, 23.52], [-2.43, 5.15, 23.82], [-2.42, 6.92, 22.73], [3.83, 4.8, 23.65], [-4.3, 6.08, 25.24], [1.94, 2.43, 24.36], [-1.73, 6.49, 25.7], [-3.43, 5.46, 6.84], [4.27, 6.42, 8.1], [-1.53, 3.51, 8.01], [-2.54, 5.3, 8.57], [-0.03, 8.15, 8.81], [0.92, 9.88, 9.29], [1.71, 7.16, 9.22], [-0.89, 2.15, 10.66], [-1.83, 5.04, 10.53], [1.65, 8.71, 11.9], [0.87, 5.84, 11.89], [0.0, 7.62, 12.5], [-2.54, 4.75, 12.5], [3.41, 6.54, 13.1], [-0.87, 3.67, 13.1], [-3.35, 4.44, 14.39], [0.81, 7.31, 14.39], [-0.87, 5.2, 15.68], [-1.67, 2.33, 15.68], [-2.54, 4.12, 16.28], [0.0, 7.0, 16.28], [0.87, 8.79, 16.88], [1.67, 5.92, 16.88], [-0.81, 0.94, 18.17], [-1.74, 3.81, 18.17], [1.67, 7.45, 19.47], [0.87, 10.32, 19.47], [0.02, 6.35, 19.98], [-2.55, 3.5, 20.04], [-1.68, 5.33, 20.89], [-0.85, 2.45, 20.64], [1.66, 8.9, 21.94], [0.93, 6.13, 21.8], [3.5, 7.07, 23.13], [1.53, 5.47, 24.19], [1.51, 7.41, 23.43], [-0.19, 3.74, 23.6], [0.9, 6.48, 26.45], [1.59, 8.82, 25.06], [3.16, 6.79, 25.78], [-4.0, 5.34, 39.24], [0.7, 2.12, 38.65], [-2.11, 3.73, 38.38], [-1.73, 6.51, 38.34], [-0.05, 9.02, 38.12], [3.8, 5.8, 38.1], [0.63, 4.88, 37.57], [1.77, 7.31, 37.48], [2.34, 2.9, 36.72], [-3.87, 5.97, 36.59], [-0.76, 2.3, 36.42], [-1.5, 4.86, 36.2], [-0.71, 10.05, 35.95], [-0.4, 7.2, 35.89], [1.68, 9.05, 35.35], [2.47, 6.07, 35.18], [1.02, 2.0, 34.57], [0.38, 4.51, 34.33], [-2.21, 5.99, 33.97], [-1.79, 8.98, 33.87], [-0.04, 11.24, 33.72], [-1.47, 2.29, 33.49], [0.58, 7.27, 33.29], [-3.3, 3.93, 32.7], [2.25, 5.28, 32.3], [1.15, 2.57, 32.03], [-0.78, 4.67, 31.81], [-1.52, 7.23, 31.75], [-0.72, 0.82, 31.41], [-0.46, 9.53, 31.32], [-3.39, 5.65, 30.8], [2.51, 8.38, 30.54], [1.06, 4.34, 30.07], [0.34, 6.85, 29.85], [-2.23, 8.27, 29.43], [3.31, 5.58, 29.28], [-0.04, 2.1, 29.09], [-1.44, 4.6, 28.86], [0.58, 9.52, 28.74], [-3.34, 6.14, 28.25], [2.31, 7.64, 27.55], [1.23, 4.83, 27.6], [-0.76, 7.0, 27.4], [-1.54, 9.5, 27.23], [-0.58, 3.28, 26.75], [4.6, 6.08, 26.81], [1.76, 2.08, 26.32], [-2.79, 4.75, 26.01]], "relaxed_positions_A": [[1.65, 5.46, 6.84], [-0.82, 6.42, 8.1], [-1.53, 9.26, 8.01], [2.54, 5.3, 8.57], [-0.03, 2.41, 8.81], [0.92, 4.13, 9.29], [-3.38, 7.16, 9.22], [-0.89, 7.89, 10.66], [3.25, 5.04, 10.53], [1.65, 2.97, 11.9], [-4.21, 5.84, 11.89], [0.0, 1.88, 12.5], [2.54, 4.75, 12.5], [-1.67, 6.54, 13.1], [-0.87, 9.41, 13.1], [1.74, 4.44, 14.39], [0.81, 1.56, 14.39], [4.21, 5.2, 15.68], [-1.67, 8.08, 15.68], [2.54, 4.12, 16.28], [0.0, 1.25, 16.28], [0.87, 3.04, 16.88], [-3.41, 5.92, 16.88], [-0.81, 6.68, 18.17], [3.35, 3.81, 18.17], [-3.41, 7.45, 19.47], [0.87, 4.58, 19.47], [0.0, 0.64, 20.07], [2.53, 3.5, 20.04], [3.4, 5.29, 20.69], [-0.87, 8.17, 20.64], [1.82, 3.23, 21.95], [-4.29, 6.02, 21.91], [-0.02, 7.8, 24.34], [-2.76, 3.64, 24.68], [-2.18, 6.79, 22.98], [4.17, 4.75, 23.37], [-4.34, 5.88, 25.47], [1.68, 2.53, 24.57], [-1.89, 6.34, 25.74], [-3.43, 5.46, 6.84], [4.27, 6.42, 8.1], [-1.53, 3.51, 8.01], [-2.54, 5.3, 8.57], [-0.03, 8.15, 8.81], [0.92, 9.88, 9.29], [1.71, 7.16, 9.22], [-0.89, 2.15, 10.66], [-1.83, 5.04, 10.53], [1.65, 8.71, 11.9], [0.87, 5.84, 11.89], [0.0, 7.62, 12.5], [-2.54, 4.75, 12.5], [3.41, 6.54, 13.1], [-0.87, 3.67, 13.1], [-3.35, 4.44, 14.39], [0.81, 7.31, 14.39], [-0.87, 5.2, 15.68], [-1.67, 2.33, 15.68], [-2.54, 4.12, 16.28], [0.0, 7.0, 16.28], [0.87, 8.79, 16.88], [1.67, 5.92, 16.88], [-0.81, 0.94, 18.17], [-1.74, 3.81, 18.17], [1.67, 7.45, 19.47], [0.87, 10.32, 19.47], [0.03, 6.38, 20.04], [-2.56, 3.49, 20.07], [-1.65, 5.29, 20.62], [-0.84, 2.47, 20.59], [1.8, 8.92, 21.99], [0.85, 6.34, 21.93], [3.76, 7.11, 23.23], [1.83, 5.45, 24.12], [1.81, 7.5, 23.6], [0.09, 4.04, 23.44], [0.77, 6.35, 26.61], [1.12, 8.9, 26.86], [2.98, 6.89, 25.94], [-4.11, 5.22, 39.48], [0.6, 2.0, 38.89], [-2.21, 3.62, 38.62], [-1.83, 6.39, 38.58], [-0.15, 8.9, 38.36], [3.69, 5.69, 38.33], [0.53, 4.77, 37.81], [1.67, 7.2, 37.72], [2.24, 2.78, 36.96], [-3.97, 5.86, 36.83], [-0.86, 2.19, 36.66], [-1.6, 4.74, 36.44], [-0.81, 9.93, 36.18], [-0.51, 7.09, 36.13], [1.58, 8.94, 35.59], [2.37, 5.95, 35.42], [0.92, 1.89, 34.81], [0.28, 4.4, 34.57], [-2.32, 5.88, 34.21], [-1.9, 8.86, 34.11], [-0.14, 11.12, 33.96], [-1.57, 2.17, 33.73], [0.48, 7.15, 33.53], [-3.4, 3.81, 32.94], [2.15, 5.17, 32.54], [1.05, 2.45, 32.27], [-0.88, 4.56, 32.05], [-1.62, 7.12, 31.98], [-0.82, 0.69, 31.66], [-0.56, 9.41, 31.51], [-3.48, 5.56, 31.0], [2.43, 8.3, 30.75], [0.98, 4.24, 30.3], [0.23, 6.77, 30.05], [-2.3, 8.18, 29.64], [3.22, 5.46, 29.5], [-0.16, 1.98, 29.42], [-1.53, 4.54, 29.1], [0.44, 9.4, 28.89], [-3.48, 6.1, 28.43], [2.26, 7.56, 27.91], [1.08, 4.82, 27.8], [-0.91, 6.89, 27.48], [-1.76, 9.46, 27.4], [-0.6, 3.11, 27.08], [4.41, 6.04, 26.88], [1.62, 2.02, 26.4], [-2.68, 4.59, 26.41]], "largest_force_eV_per_A": 0.044}, "notes_on_the_results": {"warnings": ["InF₃'s bare levels, and so the dipole, are those of its partly filled plane, and may be far from a real surface's. So may the line-up, where the crystals hardly bond.", "The Fermi level has reached r²SCAN's own conduction band, whose carriers hold it back, so the barriers are less sure. The edges are read just behind the relaxed atoms.", "The joined cell has rearranged, moving an atom of F in InF₃ by 3.7 Å, and another search could end elsewhere.", "The crystals have begun to react or mix, and the values include that. These atoms have lost at least half of their shortest bonds to their own crystal, and are bonded to the other: 5 F of InF₃ (from In to Ti).", "Alone, the slab of InF₃ has rearranged, moving an atom of F by 2.1 Å. Its bare levels are that slab's, and the work is measured against it.", "The calculated cell of InF₃ differs in shape from its measured one by over 5%, so the fit and the strains may not be the real crystal's."]}, "run_times": ["structure search with the learned potential PET-MAD and D3 (128 atoms): 483 s on 16 vCPUs (AMD EPYC).", "r²SCAN+rVV10 potentials and edges of a bulk crystal in our DFT code (8 atoms): 10 s on 16 vCPUs (AMD EPYC).", "HSE06 band edges of a bulk crystal in our DFT code (8 atoms): 8 s on 16 vCPUs (Intel Xeon).", "r²SCAN+rVV10 relaxation of a slab in our DFT code, 5 runs (48 to 128 atoms): 62 to 640 s each on 16 vCPUs (AMD EPYC).", "r²SCAN+rVV10 single point of a slab in our DFT code, 5 runs (48 to 128 atoms): 42 to 212 s each on 16 vCPUs (AMD EPYC)."]}